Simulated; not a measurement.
{"material": "amorphous Ga₂O₃", "defect": "As in place of Ga", "method": "These results are calculated by density functional theory, in the hybrid HSE06 unless a key names another functional. The film is modelled by 6 periodic cells, with no surface, which were chosen from 8 for a low energy and a wide gap. First the learned potential PET-MAD-S 1.6 quenched them from the melt at about 50 K/ps, with springs to keep hot anions from pairing. r²SCAN then aged each by keeping whichever of over 100 local disturbances lowered it, and r²SCAN+rVV10 relaxed it to zero stress. Plain r²SCAN then relaxed its atoms once more. Each site is a random Ga atom of a cell. The film only relaxes about the defect, and isn't melted or annealed with it, so an impurity that was there during growth may be bonded otherwise. Our plane-wave PAW DFT code relaxed each charge at fixed volume and spin, first in r²SCAN (500 eV) from distorted starts and from the neighbouring charges' structures, and then in HSE06 (450 eV) from the best of those, at the k-point (¼, ¼, ¼), with Γ too for the band edges. Spin–orbit coupling and zero-point motion are left out. Charged cells have Kumagai and Oba's correction, and vertical levels that of Gake et al., both in our own code, with the film's dielectric constants from perturbation theory in r²SCAN, at Γ in one to three of its cells.", "known_error": "In our tests, mostly on vacancies, H and main-group guests in oxides and nitrides, a site's thermodynamic level in HSE06 moved by 0.05 eV in VASP at the same structures (root mean square), by 0.2 in a cell four times as large, and by 0.2 with 60% more starts, which moved a mean of six sites by 0.1. Most hardly moved, and a few by 1 eV or more. Those starts moved HSE06's vertical levels by 0.4 eV, and formation energies in both HSE06 and r²SCAN by 0.2, apart from two sites in Si₃N₄. Where we compared them, HSE06's gaps of such cells lay from about 1.5 eV under measured ones (SiO₂ and AlN) to about 1 over (Nb₂O₅), so whether a level near an edge is in a real film's gap isn't settled.", "check_against_measurements": "In HSE06, eleven vertical levels in amorphous oxides were 0.9 eV from measured absorption, photoemission and detrapping energies (root mean square), which misses our bar of 0.6, though an absorption also has the attraction that these leave out. The error in a change was 1.2 eV, against 2.1 for predicting none. HSE06's thermodynamic levels in two silicate glasses failed against redox potentials in melts: under 80% of pairs were in order, and changes were worse than predicting none. A melt compensates each charge and these cells don't, and the errors follow the defect's charge, by about 1 eV for each unit.", "definitions": "A level is the Fermi level at which two relaxed charges are equal in energy, whatever barrier lies between them. A vertical level keeps the atoms of its first charge, and has no attraction between electron and hole. Each method's edges are its own highest filled and lowest empty levels of the same cell with nothing added. They can be tail states, and they and the film's own traps can lie on the miscoordinated atoms that a fast quench leaves. U is the level at which a charge gains an electron less that at which it loses one. It is given only at sites where every carrier is on or beside the defect, and the spin on the As changes in both steps with no bond between anions made or broken, so its mean needn't be the difference of the mean levels. A carrier counts as spread if under about half of it lies in a sphere of 15 atoms' volume. So small a cell can't hold a shallow, hydrogen-like state. A state with no unpaired electron is spin-restricted. Each method has its own state of each charge, which is the lowest that it found, except that one with a spread carrier has to be 0.7 eV lower to count, and one with a carrier trapped elsewhere 0.5 eV. Charges that weren't tried can be lower, as the film itself can trap further carriers. A bond is any contact within 0.45 Å of the covalent radii's sum that no third atom bridges at over 80°. Formation energies have the Fermi level at the method's own valence edge, and exchange atoms with black As and α-Ga. They leave out what the glass itself gained, where undoing the defect shows a gain. If the As held all the change, its formal valence would be the charge plus 3. An atom's spin or share is that in its Voronoi cell.", "charges_tried": ["+2", "+1", "0", "−1"], "site": "3 of 6", "place_angstrom": [10.35, 1.29, 6.19], "bonds_of_the_Ga_that_was_there_in_r2scan": "O at 1.84, O at 1.92, O at 1.94, O at 1.97, O at 1.99 Å", "the_host_cells_atoms_by_number_of_bonds_in_r2scan": {"Ga": {"4": 22, "5": 18, "6": 2}, "O": {"2": 3, "3": 56, "4": 4}}, "structure_before_relaxing_made_from_the_r2scan_host": {"lattice_angstrom": [[10.806, -0.07, -0.035], [-0.07, 10.583, -0.112], [-0.035, -0.112, 10.745]], "positions_angstrom": {"Ga1": [9.25, 9.66, 7.67], "Ga2": [9.23, 6.94, 7.1], "Ga3": [9.33, 4.71, 9.43], "Ga4": [7.07, 9.95, 10.01], "Ga5": [5.19, 6.93, 9.35], "Ga6": [2.98, 9.05, 2.95], "Ga7": [3.52, 6.32, 3.69], "Ga8": [4.7, 2.98, 5.58], "Ga9": [5.3, 7.41, 1.64], "Ga10": [4.58, 8.32, 5.96], "Ga11": [6.98, 2.64, 0.25], "Ga12": [6.96, 1.22, 7.16], "Ga13": [1.47, 4.55, 2.58], "Ga14": [0.19, 9.32, 2.29], "Ga15": [6.44, 6.15, 4.71], "Ga16": [2.56, 6.43, 0.53], "Ga17": [8.07, 5.56, 0.99], "Ga18": [10.37, 1.89, 3.12], "Ga19": [6.03, 4.12, 8.46], "Ga20": [1.74, 10.31, -0.12], "Ga21": [2.32, 7.9, 8.3], "Ga22": [1.24, 3.4, 8.19], "Ga23": [3.61, 5.46, 6.91], "Ga24": [7.68, 8.98, 5.11], "Ga25": [8.5, 3.92, 6.48], "Ga26": [1.06, 5.81, 5.72], "Ga27": [9.66, 6.29, 3.71], "Ga28": [7.96, 0.65, 2.39], "Ga29": [4.7, 3.48, 2.39], "Ga30": [4.65, 10.1, 8.8], "Ga31": [5.39, 0.29, 4.36], "Ga32": [8.11, 8.37, 2.28], "Ga33": [7.47, 3.68, 3.42], "Ga34": [2.36, 1.11, 4.75], "Ga35": [1.15, 9.05, 5.66], "Ga36": [2.24, 0.47, 7.78], "Ga37": [9.81, 0.41, 0.25], "Ga38": [1.0, 3.13, 0.18], "Ga39": [4.85, 0.37, 1.41], "Ga40": [10.54, 7.56, 10.1], "Ga41": [3.93, 2.06, 10.05], "O42": [7.3, 3.02, 7.6], "O43": [4.03, 2.16, 1.29], "O44": [7.8, 7.31, 4.15], "O45": [8.97, 5.25, 7.72], "O46": [2.43, 10.4, 5.97], "O47": [5.88, 9.41, 5.22], "O48": [7.6, 4.71, 5.08], "O49": [1.52, 7.55, 6.65], "O50": [6.42, -0.01, 8.35], "O51": [4.71, 4.01, 7.12], "O52": [0.65, 1.14, 10.65], "O53": [0.64, 2.98, 2.08], "O54": [6.47, 5.82, 8.82], "O55": [2.88, 5.59, 5.24], "O56": [3.67, 0.01, 10.57], "O57": [6.49, 3.72, 1.75], "O58": [2.41, 3.07, 9.69], "O59": [0.94, 1.73, 7.51], "O60": [1.57, 7.26, 9.98], "O61": [0.52, 1.32, 4.57], "O62": [8.13, 8.39, 6.76], "O63": [10.63, 9.95, 6.46], "O64": [3.3, 4.61, 2.74], "O65": [6.13, 0.89, 2.8], "O66": [9.85, 7.72, 2.46], "O67": [3.65, 0.28, 3.68], "O68": [5.66, 8.67, 9.78], "O69": [8.1, 9.8, 3.56], "O70": [9.49, 6.14, 10.61], "O71": [8.54, 1.73, 0.84], "O72": [4.73, 9.13, 1.98], "O73": [5.32, 6.62, 6.1], "O74": [4.41, 6.54, 0.26], "O75": [7.93, 4.1, 10.45], "O76": [6.15, 0.88, 0.12], "O77": [3.61, 6.48, 8.43], "O78": [10.01, 7.96, 8.4], "O79": [10.68, 3.52, 9.43], "O80": [7.88, 9.71, 0.99], "O81": [1.64, 4.89, 7.27], "O82": [8.57, 0.55, 6.6], "O83": [5.33, 6.34, 3.2], "O84": [2.98, 2.71, 5.21], "O85": [10.66, 9.24, 0.26], "O86": [1.43, 5.0, 0.78], "O87": [1.9, 9.82, 1.63], "O88": [10.09, 0.29, 2.22], "O89": [3.86, 1.15, 8.33], "O90": [1.13, 9.03, 3.87], "O91": [0.55, 5.44, 3.86], "O92": [7.11, 7.12, 1.27], "O93": [5.56, 3.56, 4.05], "O94": [5.72, 1.45, 5.79], "O95": [3.53, 8.1, 4.49], "O96": [8.68, 5.05, 2.66], "O97": [2.68, 7.2, 2.23], "O98": [8.57, 2.17, 3.53], "O99": [9.99, 3.09, 6.06], "O100": [3.92, 8.87, 7.59], "O101": [8.78, 10.36, 9.31], "O102": [1.69, 9.66, 8.81], "O103": [5.48, 3.07, 9.85], "O104": [10.1, 6.5, 5.55], "As105": [10.35, 1.29, 6.19]}}, "gap_in_hse06_ev": 3.79, "gap_in_r2scan_ev": 2.62, "levels": [{"charges": "+2/+1", "above_valence_edge_in_hse06_ev": 2.91, "below_conduction_edge_in_hse06_ev": 0.88, "above_valence_edge_in_r2scan_ev": 1.9}, {"charges": "+1/0", "above_valence_edge_in_hse06_ev": 1.79, "below_conduction_edge_in_hse06_ev": 2.0, "above_valence_edge_in_r2scan_ev": 1.03}, {"charges": "0/−1", "above_valence_edge_in_hse06_ev": 5.08, "below_conduction_edge_in_hse06_ev": -1.29, "above_valence_edge_in_r2scan_ev": 4.18, "notes_on_hse06": ["Here it lies above the conduction edge, so charge −1 is at best metastable."]}, {"charges": "+2/0", "above_valence_edge_in_hse06_ev": 2.35, "below_conduction_edge_in_hse06_ev": 1.44, "above_valence_edge_in_r2scan_ev": 1.46}], "vertical_levels": [{"from_charge": "+1", "to_charge": "+2", "above_valence_edge_in_hse06_ev": 0.33, "below_conduction_edge_in_hse06_ev": 3.46}, {"from_charge": "+1", "to_charge": "0", "above_valence_edge_in_hse06_ev": 3.25, "below_conduction_edge_in_hse06_ev": 0.54}, {"from_charge": "0", "to_charge": "+1", "above_valence_edge_in_hse06_ev": 0.42, "below_conduction_edge_in_hse06_ev": 3.37}, {"from_charge": "−1", "to_charge": "0", "above_valence_edge_in_hse06_ev": 3.19, "below_conduction_edge_in_hse06_ev": 0.6}], "u_by_charge_in_hse06_ev": {"+1": -1.11, "0": 3.29}, "states_in_hse06": [{"charge": "+2", "unpaired_electrons": 0, "lowest_of_the_charges_tried_at_fermi_levels": "below 2.35 eV", "formation_energy_in_r2scan_ev": -0.23, "correction_included_in_hse06_ev": 0.77, "bonds_of_the_added_As": "O at 1.73, O at 1.77, O at 1.77, O at 1.78, O at 1.85 Å", "unpaired_electrons_tried_in_either_method": [0], "starts": {"HSE06": 1, "r²SCAN": 8}, "largest_force_ev_per_angstrom": 0.027, "relaxed_positions_of_atoms_that_moved_over_0.15_angstrom": {"Ga24": [7.6, 8.82, 5.02], "O61": [0.41, 1.37, 4.75], "O62": [8.25, 8.48, 6.68], "O63": [10.67, 10.12, 6.49], "O82": [8.77, 0.78, 6.7], "O90": [1.13, 9.22, 3.88]}}, {"charge": "+1", "unpaired_electrons": 1, "carriers": "on or beside the defect", "formation_energy_in_r2scan_ev": 1.67, "correction_included_in_hse06_ev": 0.24, "bonds_of_the_added_As": "O at 1.78, O at 1.79, O at 1.81, O at 1.99 Å", "atoms_with_most_spin": [{"atom": "As105", "spin": 0.33}, {"atom": "O99", "spin": 0.21, "from_the_added_atom_angstrom": 1.8, "bonds": "As at 1.78, Ga at 1.81 Å"}, {"atom": "O63", "spin": 0.17, "from_the_added_atom_angstrom": 2.0, "bonds": "Ga at 1.90, Ga at 1.92, As at 1.99 Å"}, {"atom": "O82", "spin": 0.13, "from_the_added_atom_angstrom": 2.4, "bonds": "Ga at 1.85, Ga at 2.05, Ga at 2.07 Å"}], "other_minima": [{"uncorrected_energy_over_this_in_hse06_ev": 0.08, "unpaired_electrons": 1}], "unpaired_electrons_tried_in_either_method": [1], "starts": {"HSE06": 2, "r²SCAN": 16}, "largest_force_ev_per_angstrom": 0.032, "relaxed_positions_of_atoms_that_moved_over_0.15_angstrom": {"Ga12": [6.83, 1.13, 7.09], "Ga23": [3.73, 5.54, 6.86], "Ga24": [7.72, 9.17, 5.19], "O59": [1.03, 1.84, 7.39], "O61": [0.46, 1.41, 4.69], "O82": [8.29, 0.24, 6.4], "O94": [5.56, 1.41, 5.78], "As105": [10.45, 1.4, 6.25]}}, {"charge": "0", "unpaired_electrons": 0, "carriers": "on or beside the defect", "lowest_of_the_charges_tried_at_fermi_levels": "above 2.35 eV", "formation_energy_in_r2scan_ev": 2.7, "bonds_of_the_added_As": "O at 1.80, O at 1.85, O at 1.85 Å", "other_minima": [{"uncorrected_energy_over_this_in_hse06_ev": 0.14, "unpaired_electrons": 0}], "unpaired_electrons_tried_in_either_method": [0, 2], "starts": {"HSE06": 2, "r²SCAN": 19}, "largest_force_ev_per_angstrom": 0.044, "relaxed_positions_of_atoms_that_moved_over_0.15_angstrom": {"Ga12": [6.84, 1.13, 7.09], "Ga22": [1.38, 3.53, 8.29], "Ga24": [7.68, 9.16, 5.21], "O42": [7.34, 2.94, 7.47], "O50": [6.32, 0.08, 8.44], "O59": [1.1, 1.94, 7.35], "O61": [0.49, 1.52, 4.68], "O62": [8.08, 8.24, 6.78], "O82": [8.18, 0.12, 6.41], "O84": [2.98, 2.73, 5.02], "O94": [5.55, 1.4, 5.79], "O99": [10.16, 3.42, 5.97], "As105": [10.4, 1.66, 6.25]}}, {"charge": "−1", "unpaired_electrons": 1, "carriers": "on or beside the defect", "formation_energy_in_r2scan_ev": 6.88, "correction_included_in_hse06_ev": 0.09, "bonds_of_the_added_As": "O at 1.83, O at 1.89 Å", "atoms_with_most_spin": [{"atom": "As105", "spin": 0.63}], "other_minima": [{"uncorrected_energy_over_this_in_hse06_ev": -0.46, "unpaired_electrons": 1, "carriers": "some spread over the cell"}], "unpaired_electrons_tried_in_either_method": [1], "starts": {"HSE06": 2, "r²SCAN": 18}, "largest_force_ev_per_angstrom": 0.034, "relaxed_positions_of_atoms_that_moved_over_0.15_angstrom": {"Ga22": [1.41, 3.53, 8.29], "Ga24": [7.7, 9.16, 5.23], "O50": [6.32, 0.07, 8.46], "O59": [1.14, 1.96, 7.39], "O61": [0.65, 1.35, 4.42], "O62": [8.09, 8.23, 6.8], "O63": [10.69, 9.92, 6.69], "O82": [8.2, 0.1, 6.43], "O84": [3.05, 2.74, 5.05], "O99": [10.13, 3.4, 5.98], "As105": [10.26, 1.66, 6.54]}}]}